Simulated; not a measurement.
{"formula": "LiTi2O4", "space_group": "Fd-3m", "property": "relaxed structure and ground state", "method": {"name": "AM05", "program": "VASP 6.6.1", "in_general": "The crystal is relaxed with density functional theory in VASP, a plane-wave PAW code, using AM05, a GGA functional, with spin. DFT starts from a learned potential's guess (PET-MAD or PET-OMat) where that lies near the starting structure, and from the starting structure too where the guess goes far. A few collinear magnetic orders are tried wherever a moment survives, and the relaxation keeps the starting symmetry unless such an order lowers it. All this is at 0 K, for perfectly ordered crystals, without zero-point energy, spin–orbit coupling, a Hubbard U or long-range dispersion forces. VASP gives the energies, forces and stresses, and our own optimiser moves the atoms and the cell, with the stress corrected for the finite cutoff."}, "structure": {"origin_choice": 2, "cell": {"a": 8.363}, "sites": [["Li", "8a", 0.125, 0.125, 0.125], ["Ti", "16d", 0.5, 0.5, 0.5], ["O", "32e", 0.2626, 0.2626, 0.2626]], "relaxed_in": "AM05", "starting_structure": "a measured one from the Crystallography Open Database", "before_relaxation": {"space_group": "Fd-3m", "origin_choice": 2, "cell": {"a": 8.391}, "sites": [["Li", "8a", 0.125, 0.125, 0.125], ["Ti", "16d", 0.5, 0.5, 0.5], ["O", "32e", 0.265, 0.265, 0.265]]}}, "values": {"volume_Å3_per_atom": 10.44, "density_g_per_cm3": 3.79, "band_gap_eV": 0.0, "magnetic_order": "none"}, "measured": ["Measured at an unlisted temperature: a = 8.391 Å (Deschanvres et al., Materials Research Bulletin, 1971; COD 1001100). The relaxed volume is 1.0% smaller. In the measured cell, the relaxed fractional coordinates put every atom within 0.04 Å of its measured place."], "notes_on_the_results": {"notes": ["Relaxed LiTi₂O₄: space group Fd-3m, 14 atoms in the primitive cell, 10.44 Å³ per atom, 3.79 g/cm³", "Neighbours: Li has 4 O at 1.99 Å [LiO₄ tetrahedron]. Ti has 6 O at 1.99 Å [TiO₆ octahedron, angles 84 to 96°]. O has 3 Ti at 1.99 Å and 1 Li at 1.99 Å. The shortest Ti–Ti distance is 2.96 Å, Li–Ti 3.47 Å and Li–Li 3.62 Å.", "Elemental O couldn't be calculated in AM05, so there is no formation energy.", "Magnetism: no moments. No lower state came from starting with parallel or opposed spins.", "Band gap (AM05): none, so it is a metal. The density of states at the Fermi level, averaged over about 0.1 eV, is 0.42 per eV per atom."]}, "run_times": {"this_calculation": ["VASP, AM05 single point, 6 runs (14 atoms): from 24 s (128 k-points, light settings) to 68 s (3×3×3 k-mesh, spin-polarised, light settings) on 16 vCPUs, summing to 4.5 min.", "VASP, AM05 single point, 2 runs (28 atoms, 64 k-points, spin-polarised, light settings): 89 s to 1.9 min each on 32 vCPUs.", "The learned potential PET-OMat, finite-difference Hessian to precondition DFT's relaxation (14 atoms): 8 s on 4 vCPUs (AMD EPYC).", "VASP, AM05 relaxation (14 atoms, 5×5×5 k-mesh, 3 steps): 90 s on 16 vCPUs (Intel Xeon).", "VASP, AM05 single point with band energies (14 atoms, 7×7×7 k-mesh, bands at 47 k-points): 1.9 min on 16 vCPUs (Intel Xeon).", "Together these used 3.9 vCPU-hours."]}}